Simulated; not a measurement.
{"formula": "Tl3Cd2UTe6", "space_group": "C2/m", "property": "electric field gradients and quadrupole couplings", "method": {"name": "r²SCAN+rVV10", "program": "dft", "known_error": "In our tests on 74 crystals, none a known magnet or with a U, 83 quadrupole couplings lay typically 10% from the measured ones, but small ones can be far off, and in four salts with nearly degenerate d orbitals Fe's Mössbauer splittings were mostly 1.6 to 3 times too large."}, "notes": ["The gradients are for atoms at rest. Vzz is the tensor's principal value of largest size. A site's number counts its element's sites in the structure's order.", "Spin–orbit coupling is left out, which can move the gradients at and beside Tl, U and Te. In our tests it moved some heavy elements' by next to nothing, and Bi's in Bi₂Se₃ by over half.", "We haven't compared a gradient at Tl1 and Tl2 with measurement, so the known error doesn't cover it.", "The gradients are those of the magnetic state, whose order, uneven filling of the orbitals or slight distortion can give a site a gradient or an asymmetry that the structure's symmetry forbids. Where it makes a site's atoms differ, the largest is given.", "The remaining notes are on the crystal's structure and ground state.", "A partly filled 5f shell has several states in r²SCAN, and a calculation can end in one that is up to 0.1 eV per atom above the lowest, with another gap and another ranking of the magnetic orders.", "The ground state's moments on uranium are the spins alone, without the orbital moments that spin–orbit coupling brings. The real moments on uranium, and their order, may be quite different, or they may vanish.", "r²SCAN+rVV10 can choose the wrong magnetic order, or give one to a crystal that really has none."], "caution": "Some of these results are doubtful; see the notes after them.", "structure": {"cell": {"a": 7.467, "b": 12.993, "c": 8.409, "beta": 106.96}, "sites": [["Tl", "2a", 0, 0, 0], ["Tl", "4g", 0, 0.3335, 0], ["Cd", "4h", 0, 0.1667, 0.5], ["U", "2d", 0, 0.5, 0.5], ["Te", "4i", 0.2444, 0, 0.7197], ["Te", "8j", 0.2377, 0.3355, 0.7143]], "relaxed_in": "r²SCAN+rVV10", "starting_structure": "a calculated one from the Alexandria database"}, "values": {"sites": {"Tl1": {"Vzz_1e21_V_per_m2": 5.64, "asymmetry": 0.94}, "Tl2": {"Vzz_1e21_V_per_m2": -5.01, "asymmetry": 0.41}, "Cd": {"Vzz_1e21_V_per_m2": -1.37, "asymmetry": 0.3, "Vzz_axis": "towards a neighbouring Te"}, "U": {"Vzz_1e21_V_per_m2": null}, "Te1": {"Vzz_1e21_V_per_m2": -12.1, "asymmetry": 0.62}, "Te2": {"Vzz_1e21_V_per_m2": -12.8, "asymmetry": 0.51}}}, "ground_state": {"method": "r²SCAN+rVV10", "program": "dft", "energy_above_hull_meV_per_atom": 48, "magnetic_order": "antiferromagnetic"}, "notes_on_the_results": {"notes": ["In 10²¹ V/m², Vzz comes out as −4.44 (asymmetry 0.52) at U. That isn't given as a value, since the f shell may be partly filled, and this calculation can't be relied on for which of its orbitals are filled.", "Where the asymmetry is near 1, Vzz's sign and axis say little.", "The remaining notes are on the crystal's structure and ground state.", "The ground state's band edges weren't searched for again with spin–orbit coupling, so its gap with that may be too wide.", "In r²SCAN+rVV10, a gap as narrow as this crystal's is often half the real one, or less."]}, "run_times": {"this_property": ["r²SCAN+rVV10 single point with electric field gradients (24 atoms, 50 k-points, spin-polarised): 2.9 min on 16 vCPUs (Intel Xeon)."]}}